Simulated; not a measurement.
{"formula": "LiLa2TaO6", "space_group": "P2_1/c", "property": "dielectric response", "method": {"name": "r²SCAN perturbation theory, at 0 K", "program": "dft", "known_error": "In our tests against measurements, in r²SCAN, electronic permittivities under 5, in transition metals' compounds, were typically 10% off (4 crystals), and static ones from 20 to 40 were 16% off (20, mostly measured at room temperature)."}, "notes": ["The indices and the reflectance, at normal incidence, hold well below the gap and above the vibrations, and the polarisability is by Clausius and Mossotti's relation. A single permittivity is a mean over directions, and the single index and the reflectance follow from the mean electronic permittivity. The principal indices are listed lowest first, and the birefringence is their spread.", "Tensors have x along a and y in the plane of a and b, and a Born tensor is that of the atom at its site's listed position, with a row for each direction of the field. An element's sites are numbered in the structure's order.", "The listed frequencies are harmonic, at Γ and transverse, with each degenerate set given once. Stability away from Γ wasn't calculated.", "The values leave out spin–orbit coupling.", "The remaining notes are on the crystal's structure and ground state.", "In a wide-gap oxide of Ti, V, Nb, Ta, Mo or W, the gap in r²SCAN is typically 0 to 15% below the measured edge of absorption, by our tests."], "structure": {"cell": {"a": 5.625, "b": 5.774, "c": 9.723, "beta": 125.03}, "sites": [["Li", "2a", 0, 0, 0], ["La", "4e", 0.2378, 0.0498, 0.7481], ["Ta", "2d", 0.5, 0, 0.5], ["O", "4e", 0.1684, 0.1905, 0.454], ["O", "4e", 0.26, 0.7163, 0.4478], ["O", "4e", 0.354, 0.0313, 0.2602]], "relaxed_in": "r²SCAN", "starting_structure": "a calculated one from the Open Quantum Materials Database"}, "values": {"static_permittivity": 30.5, "electronic_permittivity": 4.42, "ionic_permittivity": 26.1, "refractive_index": 2.1, "principal_refractive_indices": [2.079, 2.102, 2.122], "birefringence": 0.043, "reflectance_below_the_gap": 0.126, "electronic_polarisability_Å3_per_formula_unit": 16.4, "static_permittivity_tensor": [[32.5, 0, 0.5], [0, 29.6, 0], [0.5, 0, 29.3]], "electronic_permittivity_tensor": [[4.48, 0, 0.06], [0, 4.42, 0], [0.06, 0, 4.35]], "born_charges_e": [{"site": "Li", "mean": 1.31, "tensor": [[1.29, 0.07, -0.07], [-0.03, 1.33, 0.05], [0.06, 0.04, 1.31]]}, {"site": "La", "mean": 4.22, "tensor": [[4.4, 0.32, 0.26], [0.14, 4.23, 0.03], [-0.17, 0.34, 4.03]]}, {"site": "Ta", "mean": 5.88, "tensor": [[6.0, -0.1, -0.45], [0.73, 5.77, -0.33], [0.74, 0.1, 5.86]]}, {"site": "O1", "mean": -2.57, "tensor": [[-3.14, 0.28, -0.32], [0.25, -2.26, 0.23], [-0.42, 0.09, -2.31]]}, {"site": "O2", "mean": -2.62, "tensor": [[-2.25, -0.33, -0.34], [-0.38, -3.3, -0.59], [-0.41, -0.61, -2.32]]}, {"site": "O3", "mean": -2.62, "tensor": [[-2.65, 0.34, 0.67], [0.28, -2.23, 0.3], [0.61, 0.32, -2.98]]}], "infrared_active_frequencies_cm-1": [64, 79, 85, 135, 138, 140, 150, 157, 167, 226, 229, 235, 243, 248, 264, 270, 271, 281, 288, 310, 315, 333, 333, 344, 383, 445, 451, 518, 525, 536, 540, 551, 591], "permittivity_that_each_adds": [0.23, 0.1, 0.3, 4.96, 0.42, 3.72, 2.14, 1.05, 1.02, 0.07, 0.45, 1.39, 0.01, 2.51, 0.62, 1.17, 2.18, 0.57, 0.57, 0.21, 0.64, 0.65, 0.03, 0.17, 0.25, 0.02, 0.02, 0.07, 0.16, 0.16, 0.0, 0.16, 0.01], "other_optical_frequencies_cm-1": [98, 104, 117, 129, 141, 160, 170, 195, 214, 243, 276, 294, 367, 399, 420, 431, 431, 481, 531, 546, 560, 617, 736, 737], "highest_polar_longitudinal_frequency_cm-1": 658}, "ground_state": {"method": "r²SCAN", "program": "dft", "energy_above_hull_meV_per_atom": 3, "magnetic_order": "none"}, "notes_on_the_results": {"notes": ["Of the 26.1 that the ions add to the mean permittivity, 4.96 comes from the vibration at 135 cm⁻¹ (kinetic energy 43% La, 37% O and 20% Ta), 3.72 from that at 140 cm⁻¹ (41% La, 36% Ta and 23% O) and 2.51 from that at 248 cm⁻¹ (57% O and 30% Ta). The lowest vibration that adds 0.1 or more is at 64 cm⁻¹ (51% La and 39% Ta), and adds 0.23. The polar vibrations' mean frequency, weighted by what each adds and taken over inverse squares, is 167 cm⁻¹.", "The lowest optical vibration's kinetic energy is 51% La and 39% Ta, and the highest one's 100% O.", "The structure's symmetry forbids piezoelectricity."]}, "run_times": {"this_property": ["r²SCAN DFPT Γ-point phonons, permittivity and Born charges with their ground state (20 atoms, 36 k-points, further k-points of its own for the field's response): 46 s on 16 vCPUs (AMD EPYC)."]}}